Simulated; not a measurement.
{"formula": "KAl(CO3)2", "space_group": "R-3", "property": "lattice thermal conductivity", "of": {"temperature_K": 600}, "method": {"name": "the phonons' Boltzmann equation with three-phonon, four-phonon and isotope scattering, and wave-like tunnelling between branches, on forces from r²SCAN", "program": "The DFT code, phono3py 4.13 and FourPhonon 1.3, with our own scripts for the force constants", "known_error": "In our test of r²SCAN near 300 K on 7 crystals with such strongly damped phonons, it was typically a factor of 1.4 from the measured value, and mostly too low."}, "notes": ["The crystal is taken as perfectly ordered, and any mixing of its elements on one kind of site, as in a solid solution, would usually lower the conductivity, and greatly if their masses differ widely.", "The conductivity is a mean over directions, for the perfect lattice as it is at 0 K, whether or not that survives to this temperature.", "The force constants were fitted to the forces in 142 randomly displaced supercells, with Born charges found by perturbation theory with r²SCAN.", "The strongest bonds set the cubic forces' share, which says little of a loosely held atom.", "The carriers' medians are weighted by the heat that each mode carries, and that of the free path needn't be the product of the other two. These medians follow whichever modes still carry the heat, so more scattering can raise them.", "The carriers' speed along a direction is only its part that way, and the figures that name no direction are of the mean.", "Branches are counted from the lowest at each wavevector.", "The phonons' mesh has 1,089 wavevectors, and a listed mode's share of the heat is that of all its equivalent wavevectors together. The modes nearest Γ also stand for the longer waves that the mesh misses, so their shares, and those of the lowest frequencies, depend on the mesh. The four-phonon rates are sampled at random, so the lifetime and share of a mode that is scattered mostly that way can be far off.", "Tunnelling between branches is in the conductivity, and is left out of the shares of the heat and of the medians.", "Wavevectors q are in the reciprocal axes of the conventional cell.", "The remaining notes are on the crystal's structure and ground state.", "The gap in r²SCAN is typically 20 to 30% too narrow, by our tests."], "caution": "Some of these results are doubtful; see the notes after them.", "structure": {"cell": {"a": 4.702, "c": 17.836}, "sites": [["K", "3a", 0, 0, 0], ["Al", "3b", 0, 0, 0.5], ["C", "6c", 0, 0, 0.2261], ["O", "18f", 0.0339, 0.4325, 0.8949]], "relaxed_in": "r²SCAN", "starting_structure": "a guess, made by putting other elements into another crystal's structure, and relaxing or resizing it with learned potentials"}, "values": {"conductivity_W_per_m_K": 2.7, "conductivity_by_axis_W_per_m_K": {"a": 3.6, "b": 3.6, "c": 0.92}, "isotopically_pure_conductivity_W_per_m_K": 2.7, "conductivity_in_100_nm_grains_W_per_m_K": 2.4, "conductivity_by_axis_within_one_100_nm_grain_W_per_m_K": {"a": 3.2, "b": 3.2, "c": 0.79}, "frequency_below_which_heat_is_carried_in_100_nm_grains_cm-1": {"50%": 99, "90%": 345}, "percent_of_heat_by_the_lowest_three_branches_in_100_nm_grains": 60, "lattice_thermal_diffusivity_mm2_per_s": 0.92, "isochoric_heat_capacity_MJ_per_m3_K": 2.97, "heat_carriers": {"median_free_path_nm": 6.1, "median_speed_km_per_s": 3.3, "median_lifetime_ps": 1.8, "percent_of_heat_capacity_that_carries_half_the_heat": 1.4}, "heat_carriers_along_the_best_direction": {"median_speed_km_per_s": 2.8, "median_lifetime_ps": 1.7, "percent_of_heat_capacity_that_carries_half_the_heat": 0.99}, "heat_carriers_along_the_worst_direction": {"median_speed_km_per_s": 2.0, "median_lifetime_ps": 2.9, "percent_of_heat_capacity_that_carries_half_the_heat": 0.3}, "frequency_below_which_heat_is_carried_cm-1": {"50%": 87, "90%": 338}, "percent_of_heat_by_frequency_cm-1": {"0 to 50": 19, "50 to 100": 37, "100 to 150": 14, "150 to 200": 8, "200 to 250": 5, "250 to 300": 4, "300 to 350": 4, "350 to 400": 1, "400 to 450": 0, "450 to 500": 2, "over 500": 5}, "percent_of_heat_by_branch": {"1": 16, "2": 25, "3": 23, "4": 3, "5": 6, "6": 3, "7 to 30": 23}, "modes_that_carry_the_most_heat": [{"branch": 3, "at": "q = (1/11, 0, 0)", "equivalent_wavevectors": 6, "frequency_cm-1": 64, "speed_km_per_s": 8.3, "lifetime_ps": 5.5, "percent_of_heat": 6.5}, {"branch": 2, "at": "q = (1/11, 0, 0)", "equivalent_wavevectors": 6, "frequency_cm-1": 41, "speed_km_per_s": 5.4, "lifetime_ps": 7.2, "percent_of_heat": 3.6}, {"branch": 2, "at": "q = (1/11, 0, 1/3)", "equivalent_wavevectors": 6, "frequency_cm-1": 40, "speed_km_per_s": 5.1, "lifetime_ps": 9.4, "percent_of_heat": 3.3}, {"branch": 3, "at": "q = (0, 1/11, 1/3)", "equivalent_wavevectors": 6, "frequency_cm-1": 66, "speed_km_per_s": 7.8, "lifetime_ps": 3.8, "percent_of_heat": 3.2}, {"branch": 3, "at": "q = (1/11, 0, 1/3)", "equivalent_wavevectors": 6, "frequency_cm-1": 71, "speed_km_per_s": 7.8, "lifetime_ps": 3.0, "percent_of_heat": 2.6}, {"branch": 2, "at": "q = (0, 1/11, 1/3)", "equivalent_wavevectors": 6, "frequency_cm-1": 47, "speed_km_per_s": 5.6, "lifetime_ps": 4.7, "percent_of_heat": 2.0}, {"branch": 3, "at": "q = (0, 0, 1/3)", "equivalent_wavevectors": 2, "frequency_cm-1": 28, "speed_km_per_s": 4.5, "lifetime_ps": 17, "percent_of_heat": 1.7}, {"branch": 2, "at": "q = (1/11, 1/11, 0)", "equivalent_wavevectors": 6, "frequency_cm-1": 70, "speed_km_per_s": 5.0, "lifetime_ps": 4.3, "percent_of_heat": 1.3}], "heat_capacity_weighted_anharmonic_linewidth_percent_of_frequency": 4.2, "cubic_forces_at_classical_thermal_displacements_percent_of_harmonic": 17, "four_phonon_percent_of_heat_carrying_phonons_scattering": 21, "tunnelling_percent_of_conductivity": 16}, "ground_state": {"method": "r²SCAN", "program": "dft", "energy_above_hull_meV_per_atom": 0, "magnetic_order": "none"}, "notes_on_the_results": {"notes": ["The conductivity would be 29% higher without four-phonon scattering, and 1% lower in the relaxation-time approximation.", "Our own correction for the longest sound waves, which phono3py's mesh samples poorly, gives 9% of the conductivity.", "The grains' walls are taken to scatter every phonon. The conductivity in grains includes 0.45 W/(m K) of tunnelling, which was calculated again with the walls' scattering added to the modes' widths. The values by axis within one grain include tunnelling.", "Tunnelling isn't calculated again for the mean values without four-phonon scattering and with one isotope of each element, but is held at 0.45 W/(m K).", "By the fitted force constants, the lowest optical mode at Γ is 128 cm⁻¹, moving the atoms mostly perpendicular to c, with 76% of its kinetic energy on K and 17% on O; and the lowest mode of the waves that double the cell, at q = (0, 0, 3/2), is 61 cm⁻¹, moving the atoms mostly perpendicular to c, with 66% of its kinetic energy on O, 18% on Al and 16% on C. A mode can be low because its atoms are heavy, so these shares needn't show which atom is held most loosely.", "At 600 K its phonons are strongly damped. Heat then also shifts their frequencies, which is left out, and can change the value by a third or more.", "A separate calculation of its harmonic spectrum, by frozen waves, found no imaginary mode at its own wavevectors."]}, "run_times": {"this_property": ["Drawing of randomly displaced supercells: 2 s on 4 vCPUs (Intel Xeon).", "r²SCAN single point, 144 runs: from 9 s (30 atoms, 6 k-points) to 29 s (50 atoms, 2×2×2 k-mesh) on 4 vCPUs (Intel Xeon), summing to 43 min.", "r²SCAN single point, 2 runs (50 atoms, 12 k-points): 10 to 12 s each on 16 vCPUs (Intel Xeon).", "r²SCAN DFPT permittivity and Born charges with their ground state (10 atoms, 81 k-points, further k-points of its own for the field's response): 7 s on 16 vCPUs (Intel Xeon).", "phono3py and FourPhonon, phonon Boltzmann transport with three-phonon scattering and randomly sampled four-phonon processes, after a fit of force constants to given forces (10 atoms, 1,089 three-phonon q-points): 5.8 min on 16 vCPUs (AMD EPYC).", "Together these used 4.5 vCPU-hours."]}}